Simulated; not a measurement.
{"formula": "HfTaCr4", "space_group": "F-43m", "property": "surface energy and work function", "of": {"face": "(1 1 0)", "terminations": ["HfTaCr2, with 2 Cr at 1.23 Å beneath it as cut", "2 Cr, with HfTaCr2 at 1.23 Å beneath it as cut"]}, "method": {"name": "r²SCAN on a slab", "program": "dft", "known_error": "In our r²SCAN tests, work functions were 0.2 eV too low on average and up to 0.7 (37 faces of 16 crystals), and five elements' mean surface energies within 21% of measurement; compounds' are untested."}, "notes": ["The slab has no spin, so any moment that Cr would take up at the face is left out.", "The surface stress is rough: in our test on one face of a metal, it went from 0.8 to 1.9 N/m with the mesh and the thickness.", "The cut breaks 20.4 Hf–Cr (2.89 Å), 20.4 Ta–Cr (2.89 Å), 17.5 Cr–Cr (2.46 to 2.47 Å) and 5.8 Hf–Ta (3.02 Å) bonds per nm², for the two new faces together.", "The slab's two sides differ, so its energy and stress are their means, and any pair of numbers is in the order of the terminations.", "The slab is bare and stoichiometric. A learned potential (PET-OMat) chose its cut and starting positions, from which r²SCAN relaxed it, with its middle held. A reconstruction may have been missed, and no other thickness was tried.", "The values leave out spin–orbit coupling.", "The remaining notes are on the crystal's structure and ground state.", "r²SCAN puts the magnetic metals Cr, Fe and Co too low in energy beside many of their compounds, so one that has been made can seem unstable, most of all where that element is among its competing phases."], "values": {"mean_surface_energy_J_per_m2": 3.35, "work_function_eV": [4.11, 4.04], "mean_tensile_surface_stress_averaged_over_directions_N_per_m": 2.4, "outer_atoms_move_out_from_slab_middle_A": [{"Hf": 0.03, "Cr": -0.04, "Ta": -0.21}, {"Cr": -0.25}]}, "structure": {"cell": {"a": 6.97}, "sites": [["Hf", "4a", 0, 0, 0], ["Ta", "4c", 0.25, 0.25, 0.25], ["Cr", "16e", 0.6248, 0.6248, 0.6248]], "relaxed_in": "r²SCAN", "starting_structure": "a calculated one, made by putting other elements into a structure from the Materials Project or the Crystallography Open Database and relaxing it with the learned potential PET-OMat", "slab": {"atoms": 30, "thickness_A": 12.3, "surface_cell": {"a": 4.93, "b": 6.97, "gamma": 90.0}}}, "ground_state": {"method": "r²SCAN", "program": "dft", "energy_above_hull_meV_per_atom": 66, "magnetic_order": "none"}, "notes_on_the_results": {"notes": ["Another cut of this face gives 3.36 J/m², as the mean of its two sides.", "Another cut of this face gives 3.35 J/m²."]}, "run_times": {"this_property": ["The learned potential PET-OMat, first guess at the structure, which DFT may not use (6 atoms): 9 s on 4 vCPUs (AMD EPYC).", "The learned potential PET-OMat, screening and relaxations of candidate slabs, 3 runs (at most 112 atoms): from 45 s (1 face) to 2.5 min (7 faces) on 16 vCPUs, summing to 4.3 min.", "r²SCAN relaxation in a fixed cell, 7 runs (cell with vacuum): from 21 s (24 atoms, 64 k-points, 6 steps) to 6.2 min (48 atoms, 32 k-points, 11 steps) on 16 vCPUs, summing to 18 min.", "r²SCAN single point, 10 runs: from 17 s (24 atoms, 121 k-points, cell with vacuum) to 4.6 min (48 atoms, 66 k-points, cell with vacuum) on 16 vCPUs, summing to 19 min.", "r²SCAN single point, 3 runs (6 atoms): from 68 s (2,057 k-points) to 87 s (2,376 k-points) on 4 vCPUs, summing to 3.8 min.", "Together these used 11 vCPU-hours.", "These runs were for 7 cuts of its faces together."]}}